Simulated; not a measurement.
{"formula": "GaN", "space_group": "P6_3mc", "property": "point defect", "of": {"defect": "interstitial Fe"}, "method": {"name": "r²SCAN supercell at one k-point, searched from several starting structures in PBEsol, relaxed in VASP, given its energies by single points in our DFT code, corrected for its size, and set against HSE06's band edges, with VASP's changes of energy in a larger supercell of 140 atoms", "program": "VASP 6.6.1 for the supercells' structures, with our DFT code for their energies, our DFT code for the band edges and the permittivity, and pydefect 0.10.1 for the correction", "known_error": "Twenty-nine levels of Ti to Cu, nearly all in tetrahedral semiconductors, were 0.2 eV from measured ones on average, but both in gaps of over 3.5 eV were 0.8 too high; formation energies were 0.5 eV off for Schottky and Frenkel pairs, nearly all in halides, and a like calculation of neutral oxygen vacancies was 0.8 eV off; those tests had no larger supercell. All those tests but the oxygen vacancies' had VASP's energies for the supercells, and not our DFT code's. The cells weren't relaxed again in our DFT code, which would usually change the energies only slightly. A capture's relaxation and emission peak are more sensitive to that."}, "notes": ["Charges from +4 to −2 were calculated, in a supercell of 72 atoms whose images lie 9.5 Å apart. There, at one mean-value k-point, away from Γ, VASP relaxed 36 defect structures with PBEsol, and then, with r²SCAN, the best at each charge that the defect held. A relaxation stops, often at its first step in the second functional, once it is predicted to gain under 4 meV more in the first or 8 meV in the second, and that gain is counted. One that runs out of steps may have up to 50 meV left. The size correction (after Kumagai and Oba) uses a static permittivity of 9.6 to 10.6 by axis.", "Where Fe has a partly filled d or f shell, its levels are less sure, since r²SCAN misplaces such a shell.", "N₂ is taken as no richer than at 1000 K and 1 bar, and all else is at 0 K.", "The remaining notes are on the crystal's structure and ground state.", "The gap in r²SCAN is typically 20 to 30% too narrow, by our tests."], "caution": "Some of these results are doubtful; see the notes after them.", "structure": {"cell": {"a": 3.183, "c": 5.183}, "sites": [["Ga", "2b", "1/3", "2/3", 0], ["N", "2b", "1/3", "2/3", 0.3768]], "relaxed_in": "r²SCAN", "starting_structure": "a calculated one from the Materials Project"}, "values": {"host_band_gap_eV": 3.2, "stable_charges": [3, 2, 1, 0], "transition_levels": [{"charges": "+3/+2", "above_valence_band_eV": 0.44, "below_conduction_band_eV": 2.75}, {"charges": "+2/+1", "above_valence_band_eV": 1.77, "below_conduction_band_eV": 1.43}, {"charges": "+1/0", "above_valence_band_eV": 2.96, "below_conduction_band_eV": 0.24}], "formation_energy_with_fermi_level_at_valence_band_top_eV": {"+3": 1.23, "+2": 1.67, "+1": 3.44, "0": 6.39}, "formation_energy_with_fermi_level_in_mid_gap_eV": 4.87, "growth_for_these_energies": {"favours_the_defect": "most", "chemical_potentials_from_elements_at_0_K_eV": {"Fe": -0.08}, "in_equilibrium_with": ["N₂ gas at 1000 K and 1 bar", "solid Fe₃Ga from the Materials Project"]}, "unpaired_electrons": {"+3": 5, "+2": 4, "+1": 3, "0": 2}}, "ground_state": {"method": "r²SCAN", "program": "our DFT code", "energy_above_hull_meV_per_atom": 0, "magnetic_order": "none"}, "notes_on_the_results": {"notes": ["Aligned by the mean electrostatic potential, HSE06's valence-band top lies 0.56 eV below r²SCAN's, and its conduction-band bottom 0.30 eV above r²SCAN's, whose gap is 2.34 eV with the supercell's settings. Unless it is said below, a deep level stays put while those edges move, so its depth changes by that edge's shift.", "The formation energies and levels are from single points in our DFT code with r²SCAN, at the same k-point, on the structures that VASP relaxed: the perfect cell's and the defect's at charges of +4, +3, +2, +1, 0, −1 and −2. The elements' energies are our DFT code's too, as the chemical potentials are. The structures, the spins, the orbitals that decide which states count, the changes in the larger supercell and the relaxation that follows a capture are VASP's. So are r²SCAN's own gap and band edges above.", "With r²SCAN, VASP also relaxed the states that are stable or nearly so in a larger supercell, of 140 atoms whose images lie 12.2 Å apart, and corrected them likewise. That changed their energies by −0.15 eV at +3, −0.06 eV at +2, −0.18 eV at +1 and −0.04 eV at 0. The results include those changes, while the structures, the relaxation that follows a capture and any other state's energy are the first cell's. Counting from the valence-band top, the first cell alone gave (+3/+2) at 0.36 eV; (+2/+1) at 1.88 eV; (+1/0) at 2.82 eV. A still larger cell might move (+2/+1) and (+1/0) by up to as much again, either way.", "At a charge of +2, with four unpaired electrons and 83% of the atoms' spin on one Fe, it has 3 N at 1.92 Å. At a charge of +1, with three unpaired electrons and 88% of the atoms' spin on one Fe, it has 3 N at 1.93 to 1.99 Å and 2 Ga at 2.25 to 2.31 Å. At a charge of +3, with five unpaired electrons and 77% of the atoms' spin on one Fe, it has 3 N at 1.94 Å. At a charge of 0, with two unpaired electrons and 92% of the atoms' spin on one Fe, it has 3 N at 1.97 to 2.03 Å and 3 Ga at 2.20 to 2.27 Å.", "From its element at 0 K, whatever else that would form, it costs 0.08 eV less.", "No figures are given for its capture of a hole at a charge of +1, since this study doesn't settle them.", "With the Fermi level at the valence-band top, the formation energy is 2.73 eV at a charge of +4, 10.64 eV at −1 and 15.46 eV at −2. By these runs those charges are never stable, and in a larger cell the defect may not keep them.", "The size correction reaches 2.2 eV in the first supercell, so the energy at a charge of +3 is less sure. The level (+3/+2) lies inside r²SCAN's own valence band, and would leave the gap if it moved with that edge to HSE06's. Only its likeliest places were calculated, so a lower one may have been missed. Only the nearest neighbours are listed, so longer bonds may be left out. HSE06 often makes so wide a gap too narrow, by a few tenths of an eV or, in the widest, by over 2 eV, so levels may lie further from one edge or both than is given, and one just inside the true gap may be missed. The edges' error also passes into the formation energies of charged states, and of those with a shallow or localised carrier.", "The functionals r²SCAN and HSE06 agree that this defect can turn positive (a donor level), and that it is stable at a charge of +3, +2, +1 and 0. A level counts here however deep it is, and needn't dope the crystal. Further charges may be stable in HSE06. Of the levels that can be compared, (+3/+2) differs most: r²SCAN and HSE06 put it 14% and 6% of the way up their gaps, and differ by 8% of the gap. Levels that aren't settled in HSE06 are left out of this comparison, and the functionals may differ more on those. These results aren't independent: the hybrid starts from r²SCAN's structures and spins and tries no other charge, and r²SCAN takes HSE06's band edges. The defect wasn't calculated in DD-RSH-CAM. The programs differ too, since r²SCAN's energies are our DFT code's and a hybrid's are VASP's, which can account for part of any disagreement. In r²SCAN, the two programs put this defect's levels up to 0.04 eV apart, or 1.1% of the gap."]}, "run_times": {"this_property": ["Our DFT code, r²SCAN single point, 9 runs: from 5 s (4 atoms, 245 k-points) to 47 s (73 atoms, 1 k-point, spin-polarised, charged cell) on 4 vCPUs, summing to 4.5 min.", "Our DFT code, HSE06 single point (4 atoms, 245 k-points): 9 s on 16 vCPUs (AMD EPYC).", "Our DFT code, r²SCAN single point with band energies (4 atoms, 486 k-points, bands at 4 k-points): 3 s on 4 vCPUs (AMD EPYC).", "Our DFT code, r²SCAN DFPT Γ-point phonons, permittivity and Born charges with their ground state (4 atoms, 486 k-points, further k-points of its own for the field's response): 17 s on 4 vCPUs (AMD EPYC).", "pydefect, finite-size charge corrections, 44 runs: 1 to 3 s each on 4 vCPUs (AMD EPYC), summing to 1.8 min.", "Its runs, timed or not, include those on the perfect crystal, and any on an element, but not those behind its hull of competing phases."]}}